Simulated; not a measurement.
{"formula": "Sc2RuPt", "space_group": "Fm-3m", "property": "optical response and colour of a metal", "method": {"name": "r²SCAN", "program": "dft", "known_error": "In our tests on 21 metals, its reflectance near 633 nm missed the measured one by 4 percentage points in the median, but by 19 to 28 in copper, TiN and AuAl₂, and in an earlier test by 38 in VN."}, "notes": ["The spectrum is that of independent particles, without local fields or spin–orbit coupling. The free electrons' damping isn't calculated, but taken as 0.1 eV. The transitions between bands are smeared by 0.1 eV, and their lifetimes, which would smooth peaks and dips, are left out.", "A reflectance is a flat surface's at normal incidence, and the colour is that of its mirror reflection in daylight. They and ε are means over polarisations. The film is free-standing and has that mean ε, and the sunlight is AM1.5G. The sphere is far smaller than the wavelength, and a value for a range is a mean over photon energy. The dip is the lowest clear local minimum from 390 to 750 nm, and its place is only rough.", "The lowest plasmon is taken as the first energy at which ε₁ rises through zero with an ε₂ under 2, or under 5 if that zero is sharp. The strongest peak of energy loss can lie far higher. Over 8 eV ε₁ often grazes zero, so the plasmon can be many eV wide, and another zero could have counted. Its energy hasn't been tested against measurement."], "values": {"unscreened_plasma_energy_of_free_electrons_eV": 4.04, "lowest_plasmon_eV": 12.64, "interband_onset_eV": null, "reflectance_percent": {"450 nm": 36, "550 nm": 40, "633 nm": 57, "650 nm": 60}, "permittivity_at_633_nm": {"ε1": -5.7, "ε2": 10}, "dip_in_reflectance": {"wavelength_nm": 420, "reflectance_percent": 35}, "interband_ε2": {"0.5 eV": 93, "0.75 eV": 92, "1 eV": 50, "1.25 eV": 30, "1.5 eV": 19, "2 eV": 9.6, "3 eV": 9.5, "5 eV": 13}, "plasmonic_quality_−ε1/ε2_at_633_nm": 0.56, "colour_CIELAB": {"L*": 72, "a*": 10, "b*": 9, "C*": 13}, "sunlight_absorbed_by_an_opaque_piece_percent": 39, "daylight_through_a_10_nm_film_percent": 43, "absorption_of_a_small_sphere_in_water_um2_per_um3": {"400 to 700 nm": 20, "700 to 1350 nm": 4.7}, "mean_interband_ε2_from_800_to_2500_nm": 56}, "structure": {"cell": {"a": 6.453}, "sites": [["Sc", "8c", 0.25, 0.25, 0.25], ["Ru", "4a", 0, 0, 0], ["Pt", "4b", 0.5, 0.5, 0.5]], "relaxed_in": "r²SCAN", "starting_structure": "a calculated one from the Materials Project"}, "ground_state": {"method": "r²SCAN", "program": "dft", "energy_above_hull_meV_per_atom": 16, "magnetic_order": "none"}, "notes_on_the_results": {"notes": ["The mean ε₁ first rises through zero at 0.51 eV, but with an ε₂ of 105 that is too damped to count as a plasmon. The lowest zero that is sharp, or has little loss, is the plasmon at 12.64 eV.", "Up to 8 eV, the mean ε₂ of the transitions between bands has local peaks of 105 at 0.6 eV and 16 at 4.7 eV. It is already over 1 at 0.3 eV, the lowest energy that is looked at, so no onset is given. A clear window, in which it stays under 1 just above the plasmon, is looked for only where the plasmon lies under 5 eV.", "Between 0.5 and 5 eV, a small sphere of it in water absorbs with its most prominent peak at 2.16 eV, where its cross-section for each volume is 25 μm² per μm³ and ε is −1.8 + 8.8i. By 5 eV that cross-section has risen further, to 41. The sphere's plasmon needs ε₁ near −3.5 and a small ε₂.", "The remaining notes are on the crystal's structure and ground state.", "The crystal lies 16 meV per atom above another structure of this formula, one from Alexandria in space group P4/mmm."]}, "run_times": {"this_property": ["r²SCAN single point with independent-particle optics (4 atoms, 1,024 k-points, 71 bands, k·p interpolation between the k-points): 29 s on 4 vCPUs (AMD EPYC)."]}}